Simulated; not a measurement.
{"material": "amorphous SiO₂/largely crystalline HfO₂ with an oxide layer of Li, at 3.6×10¹⁴ cations/cm²", "family": "thinner and thicker dipole layers between amorphous silica and largely crystalline hafnia", "design": {"dopant": "Li", "codopant": null, "share": 50, "cations": 4}, "added_cations_1e14_per_cm2": {"Li": 3.63}, "method": "Learned potentials made this structure. NEP89 quenched the two films, and PET-MAD relaxed them, and then, with every mass set to 25 u, melted the middle of the stack at 5000 K, held it at 3200 K for 4.5 ps, cooled it to 1400 K in 9 ps and then to 100 K, and relaxed it. r²SCAN at 500 eV (PAW, Γ point, dipole correction) then relaxed it for up to 12 steps, towards 0.12 eV/Å. Atoms tagged 0 stayed where the potentials put them, and those tagged 2 moved as one body. The undoped stacks' and crystalline oxides' values were calculated beforehand in the DFT code, with the same PAW files. A threshold shift is the vacuum step of a blank, which is the same stack with a layer of HfO₂, less this stack's. The blank's layer has as many cations as this one. What HSE06 adds to the blank is taken from a blank with eight. No cell was tested for whether bonds still join the silica to the hafnia.", "check_against_measurements": "At this dose the method failed its check. With La, Al and Y, mean shifts from the blank were 0.165 V off, where predicting no shift gives 0.166, though the three came out in the measured order. From the stack with no layer, which wasn't the check's zero, they were 0.05 V off. The measured values were interpolated or scaled from other doses, and the other elements and quantities are unchecked at this one. No measured shift was compared for Li.", "limits": "There is no silicon channel, gate metal or fixed charge, and the layer was put at the interface by hand. The potentials have no explicit long-range electrostatics. PET-MAD's energies favour large dipoles more than r²SCAN's do, so it probably exaggerates differences between layers. The slab's free faces can set its gap. The melt's height is fixed by an assumed volume for each oxide, which the added thickness mostly repeats.", "note": "This is one small glass. Its step scatters from glass to glass by 0.6 to 1.2 V, depending on the layer, so only the mean of many is a prediction. A state's shares are as the DFT code divides it among the atoms, and another division would give other shares.", "zero_of_the_shifts": "The blank only adds HfO₂ to HfO₂, which should shift nothing, yet its vacuum step lies 0.21 ± 0.05 V from that of the stack with no layer, for an unknown cause. So the zero of these shifts is unsure by about that much, and those from the blank were mostly more negative than the measured ones.", "threshold_shift_of_all_cells_V": {"mean": -0.721, "standard_error": 0.085, "cells": 127, "mean_from_the_stack_with_no_layer": -0.509}, "r2SCAN": {"vacuum_step_hafnia_less_silica_eV": -1.103, "slab_gap_eV": 3.997, "highest_filled_state_shares": {"Si": 0.0, "O": 0.93, "Hf": 0.06, "Li": 0.01}, "lowest_empty_state_shares": {"Si": 0.0, "O": 0.38, "Hf": 0.61, "Li": 0.0}, "threshold_shift_V": 0.501, "largest_force_left_eV_per_angstrom": 0.392, "dopants": {"Li": {"effective_coordination_number": 3.13, "oxygen_bond_angstrom": 1.905, "share_of_its_oxygens_on_Si": 0.42, "share_of_its_oxygens_on_Hf": 0.67}}, "Si_O_Si_bridges": 44, "oxygens_on_one_Si": 8, "O_O_bonds": 0}, "structure_from_the_learned_potentials": {"cell_angstrom": [10.5, 10.5, 27.0], "elements": "Si Si O O O O O Si O O Si O O O Si O O O Si O O Si Si O O O O Si O O O O Si O Si O Si O Si O O O O O Si O Si Si Si O O Si Si O O O O O O Si O O O O O Si O Si Si O Si O O O O Hf O Hf Hf Hf O O O O O O Hf Hf Hf O O O Hf Hf Hf O O O O O Hf O O O O Hf Hf O O Hf O Hf O O O Hf Hf O O O Hf Hf O O Hf O Hf Hf O Hf O Hf O O O O O O O O O O O O Li Li Li O Li O", "tags": "000111010100000011001001000110110001111011011111100000000101101100010110222122122112112112122112112122221111222212121212121111222122111111112222111111", "positions_angstrom": [[7.484, 8.54, 6.23], [7.099, 0.85, 6.219], [1.597, 6.34, 5.888], [1.092, 0.56, 15.839], [5.381, 4.283, 12.073], [8.419, 9.584, 11.634], [4.735, 9.194, 8.897], [1.553, 7.811, 10.94], [6.748, 2.186, 5.352], [0.199, 0.523, 11.02], [2.865, 2.581, 6.355], [6.34, 3.605, 7.463], [8.898, 7.745, 6.277], [1.711, 3.65, 5.918], [1.023, 4.974, 6.529], [5.766, 0.5, 7.118], [2.7, 4.786, 12.431], [8.094, 4.625, 11.944], [5.43, 6.338, 5.994], [4.28, 2.982, 5.715], [6.904, 2.538, 10.829], [6.027, 9.98, 8.369], [9.657, 0.68, 8.049], [10.086, 2.968, 11.434], [5.428, 6.012, 7.609], [2.886, 7.628, 7.845], [1.308, 4.886, 8.131], [4.025, 5.031, 11.489], [1.635, 6.411, 10.165], [9.919, 5.189, 6.338], [6.501, 0.24, 9.735], [0.085, 5.34, 12.614], [6.574, 5.019, 8.245], [10.076, 2.051, 8.843], [5.82, 3.424, 5.922], [1.846, 2.43, 10.238], [5.806, 1.345, 10.741], [9.132, 1.265, 15.009], [1.584, 5.802, 13.045], [6.456, 7.503, 5.564], [4.417, 1.815, 10.058], [9.884, 5.108, 10.058], [7.07, 8.876, 7.778], [1.899, 7.376, 12.477], [6.741, 4.094, 11.206], [6.53, 4.925, 9.832], [9.668, 4.514, 11.549], [10.064, 10.453, 15.22], [9.663, 9.773, 10.698], [3.097, 2.569, 7.954], [2.08, 8.963, 5.758], [1.762, 10.338, 6.589], [2.645, 7.499, 6.24], [8.332, 1.097, 7.238], [2.472, 10.2, 8.033], [7.482, 9.965, 5.418], [10.321, 6.966, 8.288], [2.624, 8.821, 10.295], [4.007, 6.961, 5.55], [0.53, 5.818, 9.181], [10.34, 9.473, 14.032], [2.395, 1.121, 5.834], [9.379, 9.987, 9.102], [3.684, 4.313, 10.046], [0.201, 0.15, 6.918], [9.241, 6.435, 7.167], [7.943, 5.784, 7.858], [0.3, 2.001, 10.35], [3.154, 8.936, 8.766], [0.089, 8.432, 10.922], [3.253, 2.814, 9.545], [5.884, 4.93, 5.266], [5.617, 4.066, 19.718], [5.619, 7.566, 19.711], [8.145, 0.572, 19.912], [6.231, 6.028, 16.152], [8.142, 7.571, 19.909], [4.361, 0.566, 21.295], [5.605, 0.116, 17.54], [9.61, 4.068, 21.307], [2.891, 7.563, 19.902], [4.688, 5.612, 17.457], [3.456, 1.405, 14.595], [0.37, 0.579, 19.714], [9.532, 9.77, 16.656], [9.665, 5.941, 17.314], [4.362, 4.064, 21.3], [7.8, 2.261, 16.172], [2.871, 9.374, 16.566], [5.65, 2.318, 21.675], [9.421, 2.48, 17.424], [0.366, 4.066, 19.724], [9.611, 7.569, 21.296], [4.934, 0.159, 14.126], [0.162, 4.27, 17.612], [3.211, 2.312, 21.73], [2.859, 7.522, 16.675], [6.728, 2.156, 17.981], [0.402, 9.321, 21.658], [1.463, 9.655, 18.047], [1.779, 9.317, 20.191], [0.368, 7.565, 19.713], [2.895, 0.569, 19.904], [3.212, 9.314, 21.716], [3.873, 3.832, 16.006], [0.149, 0.68, 17.755], [5.162, 3.546, 17.61], [7.124, 6.204, 18.03], [8.461, 5.824, 21.728], [9.614, 0.57, 21.298], [5.621, 0.576, 19.716], [1.775, 2.316, 20.204], [4.071, 9.491, 18.157], [5.65, 9.317, 21.662], [1.278, 3.889, 15.975], [7.027, 5.819, 20.2], [2.581, 2.299, 16.113], [8.142, 4.069, 19.921], [1.853, 6.07, 14.572], [3.212, 5.819, 21.726], [2.802, 5.577, 16.269], [7.029, 9.321, 20.199], [1.5, 2.231, 18.018], [1.8, 5.427, 18.034], [4.26, 7.654, 13.371], [4.134, 1.806, 17.452], [4.359, 7.564, 21.29], [1.774, 5.813, 20.203], [8.463, 9.32, 21.727], [8.502, 7.582, 17.511], [0.401, 5.821, 21.674], [7.026, 2.32, 20.206], [6.363, 1.025, 15.591], [3.236, 9.298, 13.964], [4.812, 9.663, 15.902], [5.762, 8.836, 13.291], [7.63, 7.389, 15.788], [4.353, 6.608, 11.614], [4.737, 6.434, 14.859], [7.104, 9.311, 18.066], [8.463, 2.319, 21.734], [5.65, 5.818, 21.667], [0.402, 2.316, 21.677], [2.891, 4.065, 19.918], [8.835, 8.782, 13.225], [6.629, 9.563, 11.761], [4.23, 7.539, 18.354], [6.703, 4.037, 16.128], [1.528, 9.677, 13.317], [5.556, 0.729, 12.204]]}, "structure_after_r2SCAN": {"cell_angstrom": [10.5, 10.5, 27.0], "elements": "Si Si O O O O O Si O O Si O O O Si O O O Si O O Si Si O O O O Si O O O O Si O Si O Si O Si O O O O O Si O Si Si Si O O Si Si O O O O O O Si O O O O O Si O Si Si O Si O O O O Hf O Hf Hf Hf O O O O O O Hf Hf Hf O O O Hf Hf Hf O O O O O Hf O O O O Hf Hf O O Hf O Hf O O O Hf Hf O O O Hf Hf O O Hf O Hf Hf O Hf O Hf O O O O O O O O O O O O Li Li Li O Li O", "tags": "000111010100000011001001000110110001111011011111100000000101101100010110222122122112112112122112112122221111222212121212121111222122111111112222111111", "positions_angstrom": [[7.484, 8.54, 6.23], [7.099, 0.85, 6.219], [1.597, 6.34, 5.888], [1.157, 0.819, 15.566], [5.376, 4.236, 12.044], [8.41, 9.532, 11.61], [4.735, 9.194, 8.897], [1.552, 7.803, 10.919], [6.748, 2.186, 5.352], [0.156, 0.515, 10.998], [2.865, 2.581, 6.355], [6.34, 3.605, 7.463], [8.898, 7.745, 6.277], [1.711, 3.65, 5.918], [1.023, 4.974, 6.529], [5.766, 0.5, 7.118], [2.665, 4.692, 12.333], [8.102, 4.603, 11.951], [5.43, 6.338, 5.994], [4.28, 2.982, 5.715], [6.933, 2.534, 10.79], [6.027, 9.98, 8.369], [9.657, 0.68, 8.049], [10.128, 2.975, 11.425], [5.428, 6.012, 7.609], [2.886, 7.628, 7.845], [1.308, 4.886, 8.131], [4.016, 4.964, 11.437], [1.667, 6.408, 10.143], [9.919, 5.189, 6.338], [6.542, 0.222, 9.713], [0.095, 5.304, 12.686], [6.574, 5.019, 8.245], [10.076, 2.051, 8.843], [5.82, 3.424, 5.922], [1.868, 2.364, 10.23], [5.858, 1.321, 10.729], [9.385, 1.735, 14.388], [1.63, 5.74, 13.024], [6.456, 7.503, 5.564], [4.443, 1.762, 10.069], [9.906, 5.139, 10.102], [7.07, 8.876, 7.778], [1.852, 7.341, 12.462], [6.752, 4.079, 11.193], [6.541, 4.929, 9.832], [9.689, 4.505, 11.579], [10.21, 10.904, 14.831], [9.656, 9.753, 10.68], [3.097, 2.569, 7.954], [2.08, 8.963, 5.758], [1.762, 10.338, 6.589], [2.645, 7.499, 6.24], [8.332, 1.097, 7.238], [2.472, 10.2, 8.033], [7.482, 9.965, 5.418], [10.321, 6.966, 8.288], [2.632, 8.815, 10.296], [4.007, 6.961, 5.55], [0.536, 5.822, 9.185], [10.352, 9.636, 13.91], [2.395, 1.121, 5.834], [9.367, 9.975, 9.082], [3.71, 4.259, 9.995], [0.201, 0.15, 6.918], [9.241, 6.435, 7.167], [7.943, 5.784, 7.858], [0.308, 1.982, 10.345], [3.154, 8.936, 8.766], [0.089, 8.412, 10.865], [3.272, 2.753, 9.542], [5.884, 4.93, 5.266], [5.952, 3.761, 19.565], [5.955, 7.262, 19.559], [8.48, 0.268, 19.76], [6.5, 5.694, 15.963], [8.477, 7.266, 19.756], [4.696, 0.261, 21.143], [5.978, -0.158, 17.402], [9.946, 3.764, 21.155], [3.226, 7.258, 19.75], [5.042, 5.311, 17.317], [3.731, 1.016, 14.596], [0.705, 0.274, 19.561], [9.37, 10.55, 16.265], [10.045, 5.744, 17.173], [4.697, 3.759, 21.148], [8.189, 2.021, 16.006], [3.272, 9.037, 16.418], [5.986, 2.013, 21.522], [9.753, 2.444, 17.278], [0.702, 3.762, 19.572], [9.946, 7.264, 21.144], [5.311, -0.008, 14.105], [0.52, 4.073, 17.458], [3.546, 2.007, 21.577], [3.295, 7.209, 16.694], [7.062, 1.848, 17.852], [0.738, 9.016, 21.506], [1.635, 9.47, 17.592], [2.114, 9.012, 20.038], [0.704, 7.26, 19.561], [3.23, 0.264, 19.752], [3.547, 9.009, 21.564], [4.22, 3.563, 15.863], [0.413, 0.57, 17.55], [5.523, 3.239, 17.478], [7.445, 5.783, 17.899], [8.796, 5.519, 21.576], [9.949, 0.265, 21.146], [5.957, 0.272, 19.563], [2.11, 2.011, 20.051], [4.434, 9.24, 18.034], [5.986, 9.012, 21.51], [1.65, 3.741, 15.827], [7.362, 5.514, 20.048], [2.896, 2.075, 16.014], [8.478, 3.765, 19.768], [2.123, 6.022, 14.5], [3.548, 5.514, 21.574], [3.15, 5.314, 16.134], [7.365, 9.016, 20.047], [1.827, 2.009, 17.884], [2.182, 5.172, 17.926], [4.319, 7.449, 13.404], [4.477, 1.531, 17.327], [4.695, 7.259, 21.138], [2.11, 5.509, 20.05], [8.799, 9.015, 21.574], [8.703, 7.178, 17.456], [0.736, 5.516, 21.522], [7.362, 2.015, 20.053], [6.672, 0.834, 15.39], [3.244, 8.881, 14.281], [5.272, 9.321, 15.775], [5.762, 8.678, 13.11], [7.882, 7.08, 15.69], [4.306, 6.539, 11.582], [4.99, 6.124, 14.712], [7.487, 9.0, 17.928], [8.798, 2.014, 21.582], [5.986, 5.513, 21.515], [0.738, 2.011, 21.525], [3.226, 3.76, 19.766], [8.828, 8.842, 13.249], [6.612, 9.411, 11.553], [4.561, 7.255, 18.226], [7.017, 3.738, 15.989], [1.502, 8.947, 13.652], [5.69, 0.657, 12.172]]}, "run_times": ["melt and quench of 2 cells with the learned potential PET-MAD, 64 runs (150 atoms): 2,123 to 4,184 s each on 4 vCPUs (AMD EPYC, Intel Xeon).", "r²SCAN relaxation, 127 runs (150 atoms): 63 to 584 s each on 16 vCPUs (AMD EPYC, Intel Xeon).", "HSE06 single point, 4 runs (150 atoms): 293 to 664 s each on 16 vCPUs (AMD EPYC)."]}